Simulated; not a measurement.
{"formula": "FeRu5", "space_group": "Amm2", "property": "Mössbauer parameters", "of": {"nucleus": "99Ru"}, "method": {"name": "r²SCAN", "program": "dft", "known_error": "In our tests its isomer shifts missed 11 measured ones by 0.06 mm/s on average, of a range of 1.9."}, "notes": ["The parameters are for atoms at rest. Velocities are for the γ ray of 89.4 keV. The coupling is eQVzz, for the excited level's tabulated quadrupole moment Q of +231 mb (Stone, IAEA, INDC(NDS)-0833, 2021). A site's number counts its element's sites in the structure's order.", "The hyperfine field rests on the calculated magnetic order, leaves out its orbital and dipolar parts, which can be as large, and isn't given as a value. In our tests on two oxides, with parallel spins, it was 0.9 and 2.9 times the measured one.", "The isomer shift is against Ru metal, from the density at the nucleus by a straight line that is fitted to the measured shifts of 11 sites. Four of those are complex ions, which we calculated in salts of our own choice. We haven't compared this nucleus's calculated couplings with measured ones.", "The gradients are those of the magnetic state, whose order, uneven filling of the orbitals or slight distortion can give a site a gradient or an asymmetry that the structure's symmetry forbids.", "Where the asymmetry is near 1, the signs and Vzz's axis say little.", "The remaining notes are on the crystal's structure and ground state.", "r²SCAN puts the magnetic metals Cr, Fe and Co too low in energy beside many of their compounds, so one that has been made can seem unstable, most of all where that element is among its competing phases.", "r²SCAN can give a metal moments that are too large, or that the real one lacks, and can choose the wrong order."], "caution": "Some of these results are doubtful; see the notes after them.", "values": {"sites": {"Ru1": {"isomer_shift_mm_per_s": 0.04, "quadrupole_coupling_mm_per_s": -0.15, "Vzz_1e21_V_per_m2": -1.9, "asymmetry": 0.86, "Vzz_axis": "along a", "contact_hyperfine_field_T": null}, "Ru2": {"isomer_shift_mm_per_s": 0.03, "quadrupole_coupling_mm_per_s": -0.15, "Vzz_1e21_V_per_m2": -1.97, "asymmetry": 0.81, "Vzz_axis": "along a", "contact_hyperfine_field_T": null}, "Ru3": {"isomer_shift_mm_per_s": 0.07, "quadrupole_coupling_mm_per_s": 0.06, "contact_hyperfine_field_T": null}, "Ru4": {"isomer_shift_mm_per_s": 0.02, "quadrupole_coupling_mm_per_s": -0.08, "Vzz_1e21_V_per_m2": -0.97, "asymmetry": 0.8, "Vzz_axis": "along b (towards a neighbouring Ru)", "contact_hyperfine_field_T": null}, "Ru5": {"isomer_shift_mm_per_s": 0.05, "quadrupole_coupling_mm_per_s": 0.05, "Vzz_1e21_V_per_m2": 0.69, "asymmetry": 0.74, "Vzz_axis": "towards a neighbouring Ru", "contact_hyperfine_field_T": null}}, "mean_isomer_shift_mm_per_s": 0.04}, "structure": {"cell": {"a": 4.244, "b": 2.705, "c": 13.862}, "sites": [["Fe", "2a", 0, 0, 0], ["Ru", "2a", 0, 0, 0.3355], ["Ru", "2a", 0, 0, 0.6671], ["Ru", "2b", 0.5, 0, 0.1117], ["Ru", "2b", 0.5, 0, 0.448], ["Ru", "2b", 0.5, 0, 0.78]], "relaxed_in": "r²SCAN", "starting_structure": "a calculated one from the Alexandria database"}, "ground_state": {"method": "r²SCAN", "program": "dft", "energy_above_hull_meV_per_atom": 52, "magnetic_order": "antiferromagnetic"}, "notes_on_the_results": {"notes": ["At Ru1, a coarser mesh of k-points changes the quadrupole coupling by 0.01 mm/s.", "At Ru1 the calculation gives a contact hyperfine field of size 1.4 T.", "At Ru2, a coarser mesh of k-points changes the quadrupole coupling by 0.01 mm/s.", "At Ru2 the calculation gives a contact hyperfine field of size 1.1 T.", "At Ru3, a coarser mesh of k-points changes the quadrupole coupling by 0.02 mm/s.", "So its gradient, in 10²¹ V/m², isn't given as a value: Vzz = +0.74 along c and η = 0.07.", "At Ru3 the calculation gives a contact hyperfine field of size 6.1 T.", "At Ru4, a coarser mesh of k-points changes the quadrupole coupling by 0.01 mm/s.", "At Ru4 the calculation gives a contact hyperfine field of size 0.6 T.", "At Ru5, a coarser mesh of k-points changes the quadrupole coupling by 0.01 mm/s.", "At Ru5 the calculation gives a contact hyperfine field of size 2.3 T.", "By Löwdin's projections, Ru1's d orbitals hold 7.21 electrons, and dxy + dx²−y² − (dxz + dyz)/2 − dz² is +0.05, with z along the axis of Vzz; Ru2's d orbitals hold 7.22 electrons, and dxy + dx²−y² − (dxz + dyz)/2 − dz² is +0.06, with z along the axis of Vzz; Ru4's d orbitals hold 7.28 electrons, and dxy + dx²−y² − (dxz + dyz)/2 − dz² is −0.01, with z along the axis of Vzz. These counts move charge from anions to cations, so they compare only between sites with like neighbours, and to about 0.03 electron. A positive imbalance makes Vzz more positive, but uneven p orbitals, which aren't counted, often outweigh it."]}, "run_times": {"this_property": ["r²SCAN single point with electric field gradients, 2 runs (12 atoms, spin-polarised): 63 s (540 k-points) and 2.0 min (1,188 k-points) on 16 vCPUs (AMD EPYC).", "r²SCAN single point (12 atoms, 540 k-points, spin-polarised): 78 s on 16 vCPUs (AMD EPYC).", "Together these used 69 vCPU-minutes."]}}